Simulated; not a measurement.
{"formula": "NiSbO(PO4)2", "space_group": "Pnma", "property": "magnetic ground state among collinear orders", "method": {"name": "r²SCAN+U (U = 2.4 eV on Ni)", "program": "dft", "known_error": "On oxides and halides with a U in our tests, it told rightly whether a magnet has a net moment or is an antiferromagnet in 158 of 184, missed measured ordered moments by 0.3 μB on average, and gave an order to 10 of 11 that really have none. Its competing phases and elements may have used any of our builds. Put on one zero, their energies agreed within 0.13 meV per atom in nine of ten, but about one magnetic run in fifty ended in another state."}, "notes": ["The moments are spins alone, and a site's is that within a sphere whose radius is about 0.4 of its atom's shortest bond.", "A label such as O7 counts that element's sites, in the structure's order.", "The values with spin–orbit coupling rest on a further run, with no atom moved and the spins started along c. All the others leave it out.", "In our tests on oxides, the gap in r²SCAN with a U missed measured ones by 0.5 eV on average, and was about as often too wide as too narrow."], "caution": "Some of these results are doubtful; see the notes after them.", "values": {"magnetic_order": "antiferromagnetic", "kind_of_order_is_decided_in_this_method": true, "net_moment_μB_per_formula_unit": 0.0, "site_moments_μB": {"Ni": [1.11, -1.11], "O7": [0.06, -0.06]}, "with_spin_orbit": {"sizes_of_spin_moments_μB": {"Ni": 1.11}}, "without_it_on_the_same_k_points": {"sizes_of_spin_moments_μB": {"Ni": 1.11}}, "list_of_orders": [{"order": "spins opposed in all of the Ni–Ni pairs at 3.15 Å, all at 7.78 Å and half at 7.85 Å", "energy_meV_per_magnetic_atom": -11.4}, {"order": "the ground state's order (spins opposed in all of the Ni–Ni pairs at 3.15 Å, none at 7.78 Å and none at 7.85 Å)", "energy_meV_per_magnetic_atom": -11.4}, {"order": "spins opposed in all of the Ni–Ni pairs at 3.15 Å, none at 7.78 Å and half at 7.85 Å", "energy_meV_per_magnetic_atom": -11.3}, {"order": "spins opposed in all of the Ni–Ni pairs at 3.15 Å, none at 7.78 Å and all at 7.85 Å", "energy_meV_per_magnetic_atom": -11.3}, {"order": "parallel spins", "energy_meV_per_magnetic_atom": 0}]}, "structure": {"cell": {"a": 13.649, "b": 6.31, "c": 7.776}, "sites": [["Ni", "4a", 0, 0, 0], ["Sb", "4c", 0.1218, 0.25, 0.3399], ["P", "4c", 0.3112, 0.25, 0.4228], ["P", "4c", 0.4428, 0.25, 0.8439], ["O", "4c", 0.0085, 0.25, 0.4977], ["O", "4c", 0.0357, 0.25, 0.1439], ["O", "4c", 0.2163, 0.25, 0.5381], ["O", "4c", 0.2584, 0.25, 0.242], ["O", "4c", 0.5002, 0.25, 0.676], ["O", "8d", 0.1268, 0.5596, 0.3513], ["O", "8d", 0.1307, 0.5466, 0.9511]], "relaxed_in": "r²SCAN+U (U = 2.4 eV on Ni)", "starting_structure": "a calculated one from the Alexandria database"}, "ground_state": {"method": "r²SCAN+U", "program": "dft", "energy_above_hull_meV_per_atom": 109}, "notes_on_the_results": {"notes": ["By their coarse meshes of k-points, the list's energies can be several meV off.", "Spins are opposed in all of the Ni–Ni pairs at 3.16 Å. The spins form alternating (010) layers, 3.2 Å apart.", "This is the lowest state found from 14 collinear starts. The list's distances and energies, per Ni, are from rougher runs with fewer k-points, on the structure relaxed from parallel spins. With the two compared states relaxed and with the full k-points, this state lies 12.0 meV per Ni below parallel spins. The list leaves out further states, from −5.6 up.", "The electrons with a U may settle in several states, and this is the lowest that a search found in this cell. A run that starts from free atoms' orbitals, with high parallel spins, ends instead in another insulating state with moments of 2.0 μB. That lies 14 meV per atom above the lowest state that a search of the orbitals finds, with both on a starting guess that a learned potential had relaxed and DFT hadn't."]}}